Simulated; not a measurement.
{"formula": "AuScO2", "space_group": "R-3m", "property": "surface energy and band edges", "of": {"face": "(0 1 -1 5)", "termination": "half a plane of Au, with O at 0.98 Å beneath it as cut"}, "method": {"name": "r²SCAN on a slab, with HSE06 for the band edges that are marked so", "program": "dft", "known_error": "In our tests on ten faces, ionisation energies were on average 0.4 eV off in HSE06 and 0.8 in r²SCAN, and up to 1.1 and 1.7 too low (MgO), and seven faces' affinities 0.3 and 0.4 eV off on average, and up to 0.9 and 1.2; the surface energy is untested."}, "notes": ["The band edges are the crystal's own, and leave out the face's states in the gap.", "The cut leaves half of one plane on each side, and a face that ends in a whole plane can have very different values.", "The cut breaks 8.1 Sc–O (2.12 Å) and 4.0 Au–O (2.04 Å) bonds per nm², for the two new faces together.", "The slab is bare and stoichiometric. A learned potential (PET-OMat) chose its cut and starting positions, from which r²SCAN relaxed it, with its middle held. A reconstruction may have been missed.", "The remaining notes are on the crystal's structure and ground state.", "In our tests on compounds of Rh, Ir, Pd, Pt or Au with oxygen or a halogen, the gap in r²SCAN was typically 30 to 50% narrower than HSE06's, which may itself be too wide.", "With spin–orbit coupling a gap in r²SCAN is usually too narrow, so it needn't be nearer the real one than the gap without."], "values": {"surface_energy_J_per_m2": 1.15, "ionisation_energy_eV": 4.8, "electron_affinity_eV": 2.59, "ionisation_energy_hse06_eV": 5.12, "electron_affinity_hse06_eV": 2.17, "gap_at_face_eV": 1.09, "empty_surface_states_below_conduction_bottom_eV": 1.13, "tensile_surface_stress_averaged_over_directions_N_per_m": -0.1, "outer_atoms_move_out_from_slab_middle_A": {"Au": -0.8}}, "structure": {"cell": {"a": 3.236, "c": 18.255}, "sites": [["Au", "3a", 0, 0, 0], ["Sc", "3b", 0, 0, 0.5], ["O", "6c", 0, 0, 0.112]], "relaxed_in": "r²SCAN", "starting_structure": "a calculated one from the Open Quantum Materials Database", "slab": {"atoms": 80, "thickness_A": 22.2, "surface_cell": {"a": 6.47, "b": 7.84, "gamma": 78.1}}}, "ground_state": {"method": "r²SCAN", "program": "dft", "energy_above_hull_meV_per_atom": 18, "magnetic_order": "none"}, "notes_on_the_results": {"notes": ["The values leave out spin–orbit coupling, which takes the crystal's gap from 2.22 to 2.05 eV, and can move both band edges."]}, "run_times": {"this_property": ["The learned potential PET-OMat, first guess at the structure, which DFT may not use (4 atoms): 8 s on 4 vCPUs (Intel Xeon).", "The learned potential PET-OMat, screening and relaxations of candidate slabs, 3 runs (at most 128 atoms): from 39 s (1 face) to 5.9 min (12 faces) on 16 vCPUs (AMD EPYC), summing to 9.0 min.", "r²SCAN relaxation in a fixed cell, 6 runs (cell with vacuum): from 7 s (28 atoms, 9 k-points, 4 steps) to 61 s (80 atoms, 9 k-points, 4 steps) on 16 vCPUs, summing to 2.7 min.", "r²SCAN single point, 9 runs: from 4 s (4 atoms, 252 k-points) to 59 s (24 atoms, 28 k-points, cell with vacuum) on 4 vCPUs, summing to 3.1 min.", "r²SCAN single point, 7 runs (cell with vacuum): from 13 s (56 atoms, 4 k-points) to 3.8 min (40 atoms, 119 k-points) on 16 vCPUs, summing to 7.0 min.", "r²SCAN single point with band energies, 3 runs (cell with vacuum): from 27 s (32 atoms, 28 k-points, bands at 28 k-points) to 2.2 min (80 atoms, 12 k-points, bands at 20 k-points) on 16 vCPUs (Intel Xeon), summing to 3.3 min.", "r²SCAN single point with band energies (4 atoms, 196 k-points, bands at 1 k-point): 7 s on 4 vCPUs (Intel Xeon).", "HSE06 single point with band energies (4 atoms, 196 k-points, bands at 5 k-points): 10 s on 16 vCPUs (AMD EPYC).", "HSE06 single point, 3 runs (cell with vacuum): from 17 s (24 atoms, 8 k-points) to 52 s (56 atoms, 4 k-points) on 16 vCPUs (AMD EPYC), summing to 87 s.", "Together these used 6.5 vCPU-hours.", "These runs were for 4 cuts of its faces together."]}}